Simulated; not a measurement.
{"guest": "Cu", "face": "CoSi₂(110)", "about": "Cu in place of Co, from the face inwards. That bears on whether it gathers at the face of a growing film of CoSi2, or is buried in it. The face was cut from the crystal with a = 5.35 Å, with Co and Si outermost.", "method": "Plane-wave PAW DFT in VASP 6.6.1, with its usual datasets at 450 eV. rev-vdW-DF2 made the structures, from the proposals of the learned potential PET-MAD. RPBE, BEEF-vdW and r²SCAN+rVV10 are single points on those, with all lengths scaled to each one's own lattice. The face is an ideal one, in a small cell with no other defect, and energies are electronic unless they say otherwise. The slab is Co24Si48, 9.5 Å thick with its lowest 24 atoms held, in a cell of 0.81 nm² by 23 Å. Its k-mesh is 2×2 shifted for structures and 4×4 shifted for energies, which are extrapolated from a Gaussian smearing of 0.2 eV, and have a dipole correction. The slab's runs have no spin, and each state was tested for a magnet from one start in rev-vdW-DF2. Against rev-vdW-DF2's, lengths are +0.7% in RPBE, +0.2% in BEEF-vdW, -0.7% in r²SCAN+rVV10. The guest is counted from solid Cu, and the atom that it replaces from ferromagnetic solid Co, which needn't be in equilibrium with this compound.", "search": "One Co atom was replaced in each of 3 of its planes. At each site, PET-MAD relaxed 32 starts up to 1.5 Å off the site, and DFT the lowest one or two that stayed within 2.4 Å of it and left the other atoms on theirs. Any structure in which whole planes of the film had slid was set aside, even if lower, since these values are for the unfaulted film. The guest may be lower between the atoms, on top of the face, or where a neighbour has filled the site, none of which is sought here, and nor is any barrier.", "known_errors": ["Our check against measurements, mostly quoted ones, had only lone atoms in pure metals, with no halogen and only two on a lattice site. It added the interstitials' zero-point energies. For the deepest H's energy against the enthalpy of solution in the bulk, in 14 cases (H), rev-vdW-DF2 was off by a mean 0.11 eV (24% of their mean size), and by 21% in the changes between them, which met our mark. The first figure is 42% in RPBE, 52% in BEEF-vdW and 23% in r²SCAN+rVV10. For the face's state against the deepest, beside the enthalpy of segregation, in 15 cases (C, S, Si and H), rev-vdW-DF2 was off by a mean 0.29 eV (23% of their mean size), and by 56% in the changes between them, which missed our mark. The first figure is 25% in RPBE, 25% in BEEF-vdW and 30% in r²SCAN+rVV10. Those on a lattice site were off by 0.70 eV (50%) and 0.75 eV (79%), against measurements that we had marked beforehand as weak.", "In random samples, the differences between a case's states and tops moved by a mean 0.01 eV (1% of their mean size) and at most 0.10 eV, in 174 cases, with two more k-points each way in rev-vdW-DF2. Lone atoms' formation energies then moved by a mean 0.01 eV (1% of their mean size) and at most 0.14 eV, in 171 cases. The Bader charges' grid wasn't tested.", "Our DFT code, a second code with its own datasets, differed on the energies between states and tops by a mean 0.02 eV (1% of their mean size) and at most 0.14 eV, in 122 cases, and in r²SCAN+rVV10 by a mean 0.02 eV (1% of their mean size) and at most 0.15 eV, in 122 cases. It didn't repeat the formation energies.", "On lattice sites, a larger slab moved those differences in rev-vdW-DF2 by a mean 0.11 eV (13% of their mean size) and at most 0.53 eV, in 18 cases, and the formation energies by a mean 0.09 eV (5% of their mean size) and at most 0.59 eV, in 20 cases.", "Between the atoms, a larger slab moved those differences in rev-vdW-DF2 by a mean 0.08 eV (4% of their mean size) and at most 0.37 eV, in 9 cases, and the formation energies by a mean 0.05 eV (4% of their mean size) and at most 0.20 eV, in 9 cases.", "With three times the starts, on the same potential, 1 of 119 states and 1 of 15 tops were new or over 0.05 eV lower."], "sites": [{"site_under_the_outermost_atoms_Å": 0.0, "the_guest_lies": "in the site", "formation_energy_eV": {"rev-vdW-DF2": 0.61, "RPBE": 0.65, "BEEF-vdW": 0.63, "r²SCAN+rVV10": 0.45, "range": "0.20 eV, 34% of their mean size", "signs": "agree"}, "energy_over_that_at_3.8_Å_eV": {"rev-vdW-DF2": -0.81, "RPBE": -0.76, "BEEF-vdW": -0.83, "r²SCAN+rVV10": -0.79, "range": "0.07 eV, 9% of their mean size", "signs": "agree"}, "in_rev-vdW-DF2": {"move_off_the_site_Å": 0.2, "height_over_the_clean_face's_outermost_atoms_Å": 0.2, "nearest_neighbours_Å": {"Si": [2.45, 2.45, 2.45, 2.45, 2.46, 2.46]}, "bader_charge_e": -0.32, "largest_move_of_a_film_atom_Å": 0.17, "it_and_its_neighbours_Å": "Cu 0.00 0.00 0.20; Si -0.77 2.32 0.03; Si -2.44 -0.05 0.03; Si 0.77 -2.32 0.03; Si 2.44 0.05 0.04; Si -0.78 -1.11 -1.85; Si 0.78 1.11 -1.85"}}, {"site_under_the_outermost_atoms_Å": 1.9, "the_guest_lies": "in the site", "formation_energy_eV": {"rev-vdW-DF2": 1.32, "RPBE": 1.34, "BEEF-vdW": 1.38, "r²SCAN+rVV10": 1.14, "range": "0.24 eV, 19% of their mean size", "signs": "agree"}, "energy_over_that_at_3.8_Å_eV": {"rev-vdW-DF2": -0.1, "RPBE": -0.08, "BEEF-vdW": -0.08, "r²SCAN+rVV10": -0.1, "range": "0.02 eV, of values near zero", "signs": "agree"}, "in_rev-vdW-DF2": {"move_off_the_site_Å": 0.01, "height_over_the_clean_face's_outermost_atoms_Å": -1.92, "nearest_neighbours_Å": {"Si": [2.36, 2.36, 2.4, 2.4, 2.4, 2.4, 2.43, 2.43]}, "bader_charge_e": -0.72, "largest_move_of_a_film_atom_Å": 0.22, "it_and_its_neighbours_Å": "Cu 0.00 0.00 -1.92; Si -0.79 -1.12 -3.85; Si 0.79 1.12 -3.85; Si 2.40 0.01 -1.84; Si 0.79 -2.26 -1.84; Si -0.79 2.26 -1.84; Si -2.40 -0.01 -1.84; Si -0.73 -1.04 0.15; Si 0.73 1.04 0.15"}}, {"site_under_the_outermost_atoms_Å": 3.8, "the_guest_lies": "in the site", "formation_energy_eV": {"rev-vdW-DF2": 1.42, "RPBE": 1.41, "BEEF-vdW": 1.46, "r²SCAN+rVV10": 1.24, "range": "0.22 eV, 16% of their mean size", "signs": "agree"}, "in_rev-vdW-DF2": {"move_off_the_site_Å": 0.06, "height_over_the_clean_face's_outermost_atoms_Å": -3.74, "nearest_neighbours_Å": {"Si": [2.4, 2.4, 2.4, 2.4, 2.41, 2.41, 2.42, 2.42]}, "bader_charge_e": -0.7, "largest_move_of_a_film_atom_Å": 0.14, "it_and_its_neighbours_Å": "Cu 0.00 0.00 -3.74; Si -0.80 2.26 -3.79; Si -2.40 0.00 -3.79; Si 0.80 -2.26 -3.79; Si 2.40 0.00 -3.79; Si 0.78 1.11 -5.73; Si -0.78 -1.11 -5.73; Si 0.79 1.11 -1.74; Si -0.79 -1.11 -1.74"}}], "run_times": ["rev-vdW-DF2 single points on a crystal at several volumes in VASP, 3 runs (1 to 3 atoms): 390 to 432 s each on 16 vCPUs (AMD EPYC).", "RPBE single points on a crystal at several volumes in VASP, 3 runs (1 to 3 atoms): 24 to 76 s each on 16 vCPUs (AMD EPYC).", "BEEF-vdW single points on a crystal at several volumes in VASP, 3 runs (1 to 3 atoms): 333 to 445 s each on 16 vCPUs (AMD EPYC).", "r²SCAN+rVV10 single points on a crystal at several volumes in VASP, 3 runs (1 to 3 atoms): 81 to 214 s each on 16 vCPUs (AMD EPYC).", "a search with the learned potential PET-MAD, 4 runs (72 atoms): 59 to 90 s each on 16 vCPUs (AMD EPYC, Intel Xeon).", "rev-vdW-DF2 relaxation of a slab in VASP, with the learned potential PET-MAD choosing the steps, 5 runs (72 atoms): 393 to 451 s each on 16 vCPUs (AMD EPYC, Intel Xeon).", "rev-vdW-DF2 single point on a slab in VASP, with Bader's charges by critic2, 4 runs (72 atoms): 470 to 678 s each on 16 vCPUs (AMD EPYC, Intel Xeon).", "RPBE, BEEF-vdW and r²SCAN+rVV10 single points on a slab in VASP, 4 runs (72 atoms): 2,186 to 3,888 s each on 16 vCPUs (AMD EPYC, Intel Xeon).", "rev-vdW-DF2 test for spin in VASP, 4 runs (72 atoms): 572 to 1,066 s each on 16 vCPUs (AMD EPYC)."]}